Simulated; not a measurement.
{"formula": "Mg2NbMoO6", "space_group": "R3", "property": "magnetic ground state among collinear orders", "method": {"name": "r²SCAN+U (U = 2.7 eV on Mo)", "program": "our DFT code", "known_error": "On oxides and halides with a U in our tests, it told rightly whether a magnet has a net moment or is an antiferromagnet in 158 of 184, missed measured ordered moments by 0.3 μB on average, and gave an order to 10 of 11 that really have none. Its competing phases and elements may have used one too. Put on one zero, their energies agreed within 0.13 meV per atom in nine of ten, but about one magnetic run in fifty ended in another state."}, "notes": ["The moments are spins alone, and a site's is that within a sphere whose radius is about 0.4 of its atom's shortest bond. That holds only a third to three quarters of a 4d or 5d ion's spin.", "In r²SCAN+U, our DFT code puts Mo₂O₃, of which our lists have no measured sample, 0.2 eV per Mo below a mixture of Mo and MoO₂, with the metal at its fitted energy. VASP, whose U acts on other orbitals, puts it 0.1 eV above. So the energy of a reaction in which trivalent Mo changes its valence is unsure by a few tenths of an eV per Mo, which can bear on the energy above the hull.", "The gap in r²SCAN+U may be too narrow, but a U on Mo or W can also open a gap in a crystal that is really a metal."], "caution": "Some of these results are doubtful; see the notes after them.", "structure": {"cell": {"a": 5.221, "c": 14.099}, "sites": [["Mg", "3a", 0, 0, 0], ["Mg", "3a", 0, 0, 0.4951], ["Nb", "3a", 0, 0, 0.2046], ["Mo", "3a", 0, 0, 0.7033], ["O", "9b", 0.0283, 0.3408, 0.2715], ["O", "9b", 0.0401, 0.6699, 0.7758]], "relaxed_in": "r²SCAN+U (U = 2.7 eV on Mo)", "starting_structure": "a calculated one from the Alexandria database"}, "values": {"magnetic_order": "antiferromagnetic", "kind_of_order_is_decided_in_this_method": true, "net_moment_μB_per_formula_unit": 0.0, "site_moments_μB": {"Mo": [1.71, -1.71]}, "list_of_orders": [{"order": "the ground state's order (spins opposed in none of the Mo–Mo pairs at 5.22 Å and all at 5.58 Å)", "energy_meV_per_magnetic_atom": -6.2}, {"order": "spins opposed in 2/3 of the Mo–Mo pairs at 5.22 Å and 2/3 at 5.58 Å", "energy_meV_per_magnetic_atom": -3.3}, {"order": "spins opposed in 2/3 of the Mo–Mo pairs at 5.22 Å and 1/3 at 5.58 Å", "energy_meV_per_magnetic_atom": -2.7}, {"order": "parallel spins", "energy_meV_per_magnetic_atom": 0}]}, "ground_state": {"method": "r²SCAN+U", "program": "our DFT code", "energy_above_hull_meV_per_atom": 30}, "notes_on_the_results": {"notes": ["By their coarse meshes of k-points, the list's energies can be several meV off.", "Spins are parallel out to 5.22 Å, and opposed in all of the Mo–Mo pairs at 5.58 Å and in all at 7.64 Å. The spins form alternating (001) layers, 4.7 Å apart.", "This is the lowest state found from five collinear starts. The list's distances and energies, per Mo, are from rougher runs with fewer k-points, on the structure relaxed from parallel spins. With the full k-points, and relaxed only where that promised a gain, this state lies 6.2 meV per Mo below parallel spins. Relaxing this order promised next to no gain, so its structure is the one to which the parallel start relaxed. The list leaves out the state without moments, which lies at +2690."]}}